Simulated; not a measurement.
{"formula": "YSbS", "space_group": "I4/mmm", "property": "relaxed structure and formation energy", "method": {"name": "r²SCAN", "program": "dft", "known_error": "On compounds other than oxides and halides in our tests, it missed measured formation enthalpies by 0.06 eV per atom and volumes by 1.6% on average. Its competing phases and elements may have used any of our builds. Put on one zero, their energies agreed within 0.13 meV per atom in nine of ten, but about one magnetic run in fifty ended in another state."}, "notes": ["A learned potential took the relaxation's first steps, and DFT finished it. No distortion of lower symmetry was looked for, except any that an order of spins or orbitals brings, so the crystal may be unstable against one.", "The values with spin–orbit coupling rest on a further run, with no atom moved. All the others leave it out.", "The hull is built from a list of measured and predicted phases of these elements, in the same method. Most of those were relaxed by a learned potential and then loosely by DFT, which in a few left the potential's cell as it was.", "In our tests the cohesive energies of 22 transition metals missed by 0.4 eV per atom on average, and a compound carries its elements' errors in proportion.", "The states at the Fermi level are averaged over about 0.1 eV.", "The formation energy is relative to hcp Y (ferromagnetic in r²SCAN, unlike the real metal; the moments lower that metal by about 40 meV per Y atom), rhombohedral Sb and orthorhombic S₈."], "structure": {"cell": {"a": 4.066, "c": 17.399}, "sites": [["Y", "4e", 0, 0, 0.1548], ["Sb", "4c", 0, 0.5, 0], ["S", "4e", 0, 0, 0.3124]], "relaxed_in": "r²SCAN", "before_relaxation": {"source": "a calculated one from the Alexandria database", "space_group": "I4/mmm", "cell": {"a": 4.084, "c": 17.453}, "sites": [["Y", "4e", 0, 0, 0.1555], ["Sb", "4c", 0, 0.5, 0], ["S", "4e", 0, 0, 0.3129]]}}, "values": {"formation_energy_eV_per_atom": -1.589, "energy_above_hull_meV_per_atom": 60, "cohesive_energy_eV_per_atom": 4.8, "band_gap_eV": 0.0, "states_at_fermi_level_per_eV_per_atom": 0.08, "unenhanced_sommerfeld_coefficient_mJ_per_K2_per_mol_of_atoms": 0.2, "density_g_per_cm3": 5.61, "volume_Å3_per_atom": 23.97, "magnetic_order": "none", "formation_energy_with_spin_orbit_eV_per_atom": -1.589, "band_gap_with_spin_orbit_eV": 0.0, "states_at_fermi_level_with_spin_orbit_per_eV_per_atom": 0.09, "dimensions_of_bonding": 3, "is_polar": false, "nearest_neighbours_Å": {"Y–S": 2.74, "Sb–Sb": 2.87}, "neighbours": {"Y": "5 S (1 at 2.74 and 4 at 2.93 Å) and 4 Sb at 3.37 Å", "Sb": "4 Sb at 2.87 Å and 4 Y at 3.37 Å", "S": "5 Y (1 at 2.74 and 4 at 2.93 Å) [SY₅ square pyramid]"}, "lowest_mixture_of_other_formulas": [{"formula": "Y2S3", "space_group": "Ia-3", "share_of_atoms": 0.556, "formation_energy_eV_per_atom": -2.408, "structure_is_by_analogy": true}, {"formula": "YSb", "space_group": "Fm-3m", "share_of_atoms": 0.222, "formation_energy_eV_per_atom": -1.399, "structure_is_from": "the Materials Project"}, {"formula": "Sb", "share_of_atoms": 0.222}], "energy_above_that_mixture_meV_per_atom": 60}, "notes_on_the_results": {"notes": ["Through its 5 S, Y shares edges with 8 Y, and corners with 4 Y (Y–S–Y 158°). That count leaves out Sb.", "Another structure of this formula, one built by analogy with a form of YPS, in space group P4/nmm, lies 13 meV per atom below the crystal. That structure has a formation energy of −1.602 eV per atom and 23.8 Å³ per atom, and is listed with 12 atoms in its primitive cell. On its own mesh of k-points, that structure's gap is zero in r²SCAN.", "The Y₂S₃ in the mixture lies 9 meV per atom below a measured form, which is in space group P2_1/m (COD 4030479).", "No lower state came from starting with parallel spins.", "It has no gap, as the valence and conduction bands overlap, by at least 0.32 eV.", "With spin–orbit coupling it has no gap, as the valence and conduction bands overlap by at least 0.32 eV. Without it there is none, as they overlap by at least 0.32 eV. The two overlaps come from different k-points, so a change in them needn't all be the coupling's."]}, "run_times": {"relaxation_and_ground_state": ["The learned potential PET-MAD, first guess at the structure, which DFT may not use (6 atoms): 12 s on 4 vCPUs (Intel Xeon).", "r²SCAN single point, 5 runs (6 atoms): from 6 s (64 k-points, spin-polarised) to 10 s (576 k-points) on 4 vCPUs (AMD EPYC), summing to 40 s.", "r²SCAN relaxation, 2 runs (6 atoms): 10 s (243 k-points, 4 steps) and 13 s (147 k-points, 6 steps) on 4 vCPUs (AMD EPYC).", "r²SCAN relaxation (6 atoms, 576 k-points, 4 steps): 7 s on 16 vCPUs (AMD EPYC).", "r²SCAN single point with band energies, 3 runs (6 atoms, 400 k-points): from 10 s (bands at 87 k-points) to 18 s (bands at 157 k-points) on 4 vCPUs (AMD EPYC), summing to 38 s.", "r²SCAN single point with band energies (6 atoms, 400 k-points, bands at 461 k-points): 8 s on 16 vCPUs (AMD EPYC).", "r²SCAN single point with density of states (6 atoms, 147 k-points, 1,176-point k-mesh for the density of states): 13 s on 4 vCPUs (AMD EPYC).", "r²SCAN+SOC single point with density of states (6 atoms, 147 k-points, 1,176-point k-mesh for the density of states): 24 s on 16 vCPUs (AMD EPYC).", "r²SCAN+SOC single point with band energies (6 atoms, 147 k-points, bands at 10 k-points): 12 s on 4 vCPUs (AMD EPYC).", "Together these used 20 vCPU-minutes."]}}